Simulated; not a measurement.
{"series": "Binding of L, with a charge of −3, to give Fe(III) with 1 × L, at a net charge of 0", "what_changes": "the ligand L", "about": "These values are gathered from the members' own records, and the series may have further members that aren't given here. A pair of members is compared in the methods that have both. The methods disagree on it if two put it in opposite orders, each by more than any stated margin, and it's otherwise too close to tell if one is within that margin. Signs are counted likewise. A percentage is null where the mean size is within the margin. Agreement between methods doesn't show that they're right.", "quantities": [{"quantity": "log₁₀ K of binding, with 12 outer waters", "methods_and_checks": ["Single points in def2-TZVPD and SMD water, with any CCSD(T) in a local approximation (DLPNO) and near its basis limit, on B3LYP-D4's structures and vibrations of the lowest forms that a learned potential proposed, at 25 °C. Any CCSD(T) has ωB97M-V's outer waters. All methods share their arrangements, which scatter by about 6 kJ/mol a solute, so small differences between members may be chance. Against 553 binding constants that were measured, or follow from measured constants, ωB97M-V's values with 12 outer waters were 2.5 powers of ten off on average (50% of their mean size), with a mean error of +1.8. The other methods' average misses were: PBE0-D3(BJ) 3.3, r²SCAN-D4 2.9, CCSD(T) 2.5 (on 131). Between like-charged cases that differ only in the ion or the ligand, the 2741 changes were off by 67% of their measured mean size, and 92% of the 1754 of a power of ten or more had the right sign. Within one oxidation state, the 2708 changes were off by 67% of their measured mean size, and 92% of the 1736 of a power of ten or more had the right sign. The check of ωB97M-V, whose marks were 2 powers of ten, 50% and 85%, was missed."], "members": [{"member": "citrate, as C₆H₅O₇³⁻", "note": "[Fe(H₂O)₆]³⁺ + C₆H₅O₇³⁻ ⇌ [Fe(C₆H₅O₇)(H₂O)₃] + 3 H₂O.", "ωB97M-V": 16.3, "PBE0-D3(BJ)": 19.7, "r²SCAN-D4": 19.4}, {"member": "nitrilotriacetate, as C₆H₆NO₆³⁻", "note": "[Fe(H₂O)₆]³⁺ + C₆H₆NO₆³⁻ ⇌ [Fe(C₆H₆NO₆)(H₂O)₂] + 4 H₂O.", "ωB97M-V": 23.9, "PBE0-D3(BJ)": 27.3, "r²SCAN-D4": 26.5}], "agreement": {"margin": 0.5, "all methods": {"on_each_member's_sign": {"agree": 2, "disagree": 0}, "on_each_pair's_order": {"agree": 1, "disagree": 0}}, "PBE0-D3(BJ) against ωB97M-V": {"on_each_member's_sign": {"agree": 2, "disagree": 0}, "on_each_pair's_order": {"agree": 1, "disagree": 0}, "mean_difference": 3.4, "mean_absolute_difference_as_percent_of_the_mean_size": 16.9, "mean_absolute_difference_in_changes_between_members_as_percent_of_their_mean_size": 0.0}, "r²SCAN-D4 against ωB97M-V": {"on_each_member's_sign": {"agree": 2, "disagree": 0}, "on_each_pair's_order": {"agree": 1, "disagree": 0}, "mean_difference": 2.85, "mean_absolute_difference_as_percent_of_the_mean_size": 14.2, "mean_absolute_difference_in_changes_between_members_as_percent_of_their_mean_size": 6.6}}}, {"quantity": "log₁₀ K of binding, with no outer waters", "methods_and_checks": ["Single points in def2-TZVPD and SMD water, with any CCSD(T) in a local approximation (DLPNO) and near its basis limit, on B3LYP-D4's structures and vibrations of the lowest forms that a learned potential proposed, at 25 °C. Each species' form was chosen by ωB97M-V, allowing for outer waters, and so needn't be its lowest without them, or in another method. Against 553 binding constants that were measured, or follow from measured constants, ωB97M-V's values with no outer waters were 9.3 powers of ten off on average (185% of their mean size), with a mean error of +9.3. The other methods' average misses were: PBE0-D3(BJ) 10.0, r²SCAN-D4 10.1, LC-ωPBE-D3(BJ) 10.4, CCSD(T) 9.1 (on 188). Between like-charged cases that differ only in the ion or the ligand, the 2741 changes were off by 121% of their measured mean size, and 93% of the 1754 of a power of ten or more had the right sign. Within one oxidation state, the 2708 changes were off by 120% of their measured mean size, and 93% of the 1736 of a power of ten or more had the right sign. The check of ωB97M-V, whose marks were 2 powers of ten, 50% and 85%, was missed."], "members": [{"member": "citrate, as C₆H₅O₇³⁻", "note": "[Fe(H₂O)₆]³⁺ + C₆H₅O₇³⁻ ⇌ [Fe(C₆H₅O₇)(H₂O)₃] + 3 H₂O.", "ωB97M-V": 39.6, "PBE0-D3(BJ)": 41.7, "r²SCAN-D4": 42.7, "LC-ωPBE-D3(BJ)": 41.8}, {"member": "nitrilotriacetate, as C₆H₆NO₆³⁻", "note": "[Fe(H₂O)₆]³⁺ + C₆H₆NO₆³⁻ ⇌ [Fe(C₆H₆NO₆)(H₂O)₂] + 4 H₂O.", "ωB97M-V": 50.3, "PBE0-D3(BJ)": 52.5, "r²SCAN-D4": 52.6, "LC-ωPBE-D3(BJ)": 53.7}], "agreement": {"margin": 0.5, "all methods": {"on_each_member's_sign": {"agree": 2, "disagree": 0}, "on_each_pair's_order": {"agree": 1, "disagree": 0}}, "PBE0-D3(BJ) against ωB97M-V": {"on_each_member's_sign": {"agree": 2, "disagree": 0}, "on_each_pair's_order": {"agree": 1, "disagree": 0}, "mean_difference": 2.15, "mean_absolute_difference_as_percent_of_the_mean_size": 4.8, "mean_absolute_difference_in_changes_between_members_as_percent_of_their_mean_size": 0.9}, "r²SCAN-D4 against ωB97M-V": {"on_each_member's_sign": {"agree": 2, "disagree": 0}, "on_each_pair's_order": {"agree": 1, "disagree": 0}, "mean_difference": 2.7, "mean_absolute_difference_as_percent_of_the_mean_size": 6.0, "mean_absolute_difference_in_changes_between_members_as_percent_of_their_mean_size": 7.5}, "LC-ωPBE-D3(BJ) against ωB97M-V": {"on_each_member's_sign": {"agree": 2, "disagree": 0}, "on_each_pair's_order": {"agree": 1, "disagree": 0}, "mean_difference": 2.8, "mean_absolute_difference_as_percent_of_the_mean_size": 6.2, "mean_absolute_difference_in_changes_between_members_as_percent_of_their_mean_size": 11.2}}}, {"quantity": "the product's shortest bond from the centre to that ligand, in Å", "methods_and_checks": ["B3LYP-D4 in C-PCM water, with no outer waters. Each species' form was chosen by ωB97M-V, allowing for outer waters, and so needn't be its lowest without them, or in another method."], "members": [{"member": "citrate, as C₆H₅O₇³⁻", "note": "In [Fe(C₆H₅O₇)(H₂O)₃].", "B3LYP-D4": 1.906}, {"member": "nitrilotriacetate, as C₆H₆NO₆³⁻", "note": "In [Fe(C₆H₆NO₆)(H₂O)₂].", "B3LYP-D4": 1.969}]}]}